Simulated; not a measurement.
{"series": "A free film of a compound in the phase wurtzite (P6₃mc) with (0001) faces, 3 layers of cations thick, in a 2×2 cell, at its crystal's own lattice, with 3 × (F⁻ added on the polarisation's positive face and H⁺ added on its negative one) in the cell", "what_changes": "the compound", "about": "These values are gathered from the members' own records, and the series may have further members that aren't given here. A pair of members is compared in the methods that have both. The methods disagree on it if two put it in opposite orders, each by more than any stated margin, and it's otherwise too close to tell if one is within that margin. Signs are counted likewise. A percentage is null where the mean size is within the margin. Agreement between methods doesn't show that they're right.", "quantities": [{"quantity": "the mean surface energy of its two faces, against free HF at 0 K, in J/m²", "methods_and_checks": ["Single points, in VASP unless another code is named, on r²SCAN+rVV10 structures that the learned potential PET-MAD searched, at 0 K with static nuclei. One-shot HSE06 is HSE06's energy and levels on r²SCAN+rVV10's orbitals, without self-consistency. It hasn't been checked against measurements. A search with twice the effort, from another seed, found a lower form, by over 0.02 J/m², in 3 of 34 films with an ending or moved ions that keep their phase. The largest gain was 0.09 J/m², or 8% of their mean surface energy. The records give the forms so found, but a film with no such start may have missed as much."], "members": [{"member": "AlN", "r²SCAN+rVV10": -0.003, "r²SCAN": -0.132, "PBEsol": -0.053, "LDA": -0.12, "one-shot HSE06": -0.066, "HSE06": -0.07}, {"member": "GaN", "r²SCAN+rVV10": 0.242, "r²SCAN": 0.099, "PBEsol": 0.162, "LDA": 0.122, "one-shot HSE06": 0.164, "HSE06": 0.159}], "agreement": {"margin": 0.02, "all methods": {"on_each_member's_sign": {"agree": 1, "disagree": 0, "too_close_to_tell": 1}, "on_each_pair's_order": {"agree": 1, "disagree": 0}}, "r²SCAN against r²SCAN+rVV10": {"on_each_member's_sign": {"agree": 1, "disagree": 0, "too_close_to_tell": 1}, "on_each_pair's_order": {"agree": 1, "disagree": 0}, "mean_difference": -0.136, "mean_absolute_difference_as_percent_of_the_mean_size": 111.0, "mean_absolute_difference_in_changes_between_members_as_percent_of_their_mean_size": 5.7}, "PBEsol against r²SCAN+rVV10": {"on_each_member's_sign": {"agree": 1, "disagree": 0, "too_close_to_tell": 1}, "on_each_pair's_order": {"agree": 1, "disagree": 0}, "mean_difference": -0.065, "mean_absolute_difference_as_percent_of_the_mean_size": 53.1, "mean_absolute_difference_in_changes_between_members_as_percent_of_their_mean_size": 12.2}, "LDA against r²SCAN+rVV10": {"on_each_member's_sign": {"agree": 1, "disagree": 0, "too_close_to_tell": 1}, "on_each_pair's_order": {"agree": 1, "disagree": 0}, "mean_difference": -0.118, "mean_absolute_difference_as_percent_of_the_mean_size": 96.7, "mean_absolute_difference_in_changes_between_members_as_percent_of_their_mean_size": 1.2}, "one-shot HSE06 against r²SCAN+rVV10": {"on_each_member's_sign": {"agree": 1, "disagree": 0, "too_close_to_tell": 1}, "on_each_pair's_order": {"agree": 1, "disagree": 0}, "mean_difference": -0.0705, "mean_absolute_difference_as_percent_of_the_mean_size": 57.6, "mean_absolute_difference_in_changes_between_members_as_percent_of_their_mean_size": 6.1}, "HSE06 against r²SCAN+rVV10": {"on_each_member's_sign": {"agree": 1, "disagree": 0, "too_close_to_tell": 1}, "on_each_pair's_order": {"agree": 1, "disagree": 0}, "mean_difference": -0.075, "mean_absolute_difference_as_percent_of_the_mean_size": 61.2, "mean_absolute_difference_in_changes_between_members_as_percent_of_their_mean_size": 6.5}}}, {"quantity": "the film's energy over the compound's usual crystal, against free HF at 0 K, in meV per cation", "methods_and_checks": ["Single points, in VASP unless another code is named, on r²SCAN+rVV10 structures that the learned potential PET-MAD searched, at 0 K with static nuclei. One-shot HSE06 is HSE06's energy and levels on r²SCAN+rVV10's orbitals, without self-consistency. It hasn't been checked against measurements. A search with twice the effort, from another seed, found a lower form, by over 0.02 J/m², in 3 of 34 films with an ending or moved ions that keep their phase. The largest gain was 0.09 J/m², or 8% of their mean surface energy. The records give the forms so found, but a film with no such start may have missed as much."], "members": [{"member": "AlN", "r²SCAN+rVV10": -1.2, "r²SCAN": -45.9, "PBEsol": -18.4, "LDA": -41.5, "one-shot HSE06": -22.8, "HSE06": -24.3}, {"member": "GaN", "r²SCAN+rVV10": 88.4, "r²SCAN": 36.4, "PBEsol": 59.1, "LDA": 44.5, "one-shot HSE06": 59.8, "HSE06": 58.0}], "agreement": {"margin": 3.0, "all methods": {"on_each_member's_sign": {"agree": 1, "disagree": 0, "too_close_to_tell": 1}, "on_each_pair's_order": {"agree": 1, "disagree": 0}}, "r²SCAN against r²SCAN+rVV10": {"on_each_member's_sign": {"agree": 1, "disagree": 0, "too_close_to_tell": 1}, "on_each_pair's_order": {"agree": 1, "disagree": 0}, "mean_difference": -48.4, "mean_absolute_difference_as_percent_of_the_mean_size": 107.9, "mean_absolute_difference_in_changes_between_members_as_percent_of_their_mean_size": 8.1}, "PBEsol against r²SCAN+rVV10": {"on_each_member's_sign": {"agree": 1, "disagree": 0, "too_close_to_tell": 1}, "on_each_pair's_order": {"agree": 1, "disagree": 0}, "mean_difference": -23.2, "mean_absolute_difference_as_percent_of_the_mean_size": 51.9, "mean_absolute_difference_in_changes_between_members_as_percent_of_their_mean_size": 13.5}, "LDA against r²SCAN+rVV10": {"on_each_member's_sign": {"agree": 1, "disagree": 0, "too_close_to_tell": 1}, "on_each_pair's_order": {"agree": 1, "disagree": 0}, "mean_difference": -42.1, "mean_absolute_difference_as_percent_of_the_mean_size": 94.0, "mean_absolute_difference_in_changes_between_members_as_percent_of_their_mean_size": 4.0}, "one-shot HSE06 against r²SCAN+rVV10": {"on_each_member's_sign": {"agree": 1, "disagree": 0, "too_close_to_tell": 1}, "on_each_pair's_order": {"agree": 1, "disagree": 0}, "mean_difference": -25.1, "mean_absolute_difference_as_percent_of_the_mean_size": 56.0, "mean_absolute_difference_in_changes_between_members_as_percent_of_their_mean_size": 7.8}, "HSE06 against r²SCAN+rVV10": {"on_each_member's_sign": {"agree": 1, "disagree": 0, "too_close_to_tell": 1}, "on_each_pair's_order": {"agree": 1, "disagree": 0}, "mean_difference": -26.8, "mean_absolute_difference_as_percent_of_the_mean_size": 59.7, "mean_absolute_difference_in_changes_between_members_as_percent_of_their_mean_size": 8.1}}}, {"quantity": "the film's gap, in eV", "methods_and_checks": ["Single points, in VASP unless another code is named, on r²SCAN+rVV10 structures that the learned potential PET-MAD searched, at 0 K with static nuclei. One-shot HSE06 is HSE06's energy and levels on r²SCAN+rVV10's orbitals, without self-consistency. The crystals' ionisation energies in HSE06, one-shot or self-consistent, against 9 from photoemission on oxides and GaN: 7% off on average (our mark is 10%), and 3 are too large in size; the changes between them are 71% off (mark 50%), and 24 of 27 go the right way. This missed our marks. A search with twice the effort, from another seed, found a lower form, by over 0.02 J/m², in 3 of 34 films with an ending or moved ions that keep their phase. The largest gain was 0.09 J/m², or 8% of their mean surface energy. The records give the forms so found, but a film with no such start may have missed as much. With hydrogen on the faces, the levels depend on which of several nearly tied arrangements is lowest. In 33 of our first 94 watered films with several forms, those within 0.1 eV of each other differed by over 0.5 eV in the vacuum's step, and by up to 1.9 eV, or 30% of an ionisation energy. One-shot gaps are wider than self-consistent ones by 10% in TiO2, 32% in CeO2, and within 5% of them in our other compounds that had both."], "members": [{"member": "AlN", "r²SCAN+rVV10": 3.53, "one-shot HSE06": 4.09, "HSE06": 4.01}, {"member": "GaN", "r²SCAN+rVV10": 2.45, "one-shot HSE06": 3.33, "HSE06": 3.31}], "agreement": {"margin": 0.05, "all methods": {"on_each_member's_sign": {"agree": 2, "disagree": 0}, "on_each_pair's_order": {"agree": 1, "disagree": 0}}, "one-shot HSE06 against r²SCAN+rVV10": {"on_each_member's_sign": {"agree": 2, "disagree": 0}, "on_each_pair's_order": {"agree": 1, "disagree": 0}, "mean_difference": 0.72, "mean_absolute_difference_as_percent_of_the_mean_size": 24.1, "mean_absolute_difference_in_changes_between_members_as_percent_of_their_mean_size": 29.6}, "HSE06 against r²SCAN+rVV10": {"on_each_member's_sign": {"agree": 2, "disagree": 0}, "on_each_pair's_order": {"agree": 1, "disagree": 0}, "mean_difference": 0.67, "mean_absolute_difference_as_percent_of_the_mean_size": 22.4, "mean_absolute_difference_in_changes_between_members_as_percent_of_their_mean_size": 35.2}}}, {"quantity": "the crystal's ionisation energy through the film's faces, as their mean, in eV", "methods_and_checks": ["Single points, in VASP unless another code is named, on r²SCAN+rVV10 structures that the learned potential PET-MAD searched, at 0 K with static nuclei. One-shot HSE06 is HSE06's energy and levels on r²SCAN+rVV10's orbitals, without self-consistency. The crystals' ionisation energies in HSE06, one-shot or self-consistent, against 9 from photoemission on oxides and GaN: 7% off on average (our mark is 10%), and 3 are too large in size; the changes between them are 71% off (mark 50%), and 24 of 27 go the right way. This missed our marks. A search with twice the effort, from another seed, found a lower form, by over 0.02 J/m², in 3 of 34 films with an ending or moved ions that keep their phase. The largest gain was 0.09 J/m², or 8% of their mean surface energy. The records give the forms so found, but a film with no such start may have missed as much. With hydrogen on the faces, the levels depend on which of several nearly tied arrangements is lowest. In 33 of our first 94 watered films with several forms, those within 0.1 eV of each other differed by over 0.5 eV in the vacuum's step, and by up to 1.9 eV, or 30% of an ionisation energy. One-shot gaps are wider than self-consistent ones by 10% in TiO2, 32% in CeO2, and within 5% of them in our other compounds that had both."], "members": [{"member": "AlN", "r²SCAN+rVV10": 6.91, "one-shot HSE06": 7.48, "HSE06": 7.46}, {"member": "GaN", "r²SCAN+rVV10": 5.92, "one-shot HSE06": 6.47, "HSE06": 6.43}], "agreement": {"margin": 0.05, "all methods": {"on_each_member's_sign": {"agree": 2, "disagree": 0}, "on_each_pair's_order": {"agree": 1, "disagree": 0}}, "one-shot HSE06 against r²SCAN+rVV10": {"on_each_member's_sign": {"agree": 2, "disagree": 0}, "on_each_pair's_order": {"agree": 1, "disagree": 0}, "mean_difference": 0.56, "mean_absolute_difference_as_percent_of_the_mean_size": 8.7, "mean_absolute_difference_in_changes_between_members_as_percent_of_their_mean_size": 2.0}, "HSE06 against r²SCAN+rVV10": {"on_each_member's_sign": {"agree": 2, "disagree": 0}, "on_each_pair's_order": {"agree": 1, "disagree": 0}, "mean_difference": 0.53, "mean_absolute_difference_as_percent_of_the_mean_size": 8.3, "mean_absolute_difference_in_changes_between_members_as_percent_of_their_mean_size": 4.0}}}, {"quantity": "the mean surface stress, in N/m", "methods_and_checks": ["Single points, in VASP unless another code is named, on r²SCAN+rVV10 structures that the learned potential PET-MAD searched, at 0 K with static nuclei. One-shot HSE06 is HSE06's energy and levels on r²SCAN+rVV10's orbitals, without self-consistency. It hasn't been checked against measurements. A search with twice the effort, from another seed, found a lower form, by over 0.02 J/m², in 3 of 34 films with an ending or moved ions that keep their phase. The largest gain was 0.09 J/m², or 8% of their mean surface energy. The records give the forms so found, but a film with no such start may have missed as much."], "members": [{"member": "AlN", "r²SCAN+rVV10": 0.69}, {"member": "GaN", "r²SCAN+rVV10": 1.15}]}, {"quantity": "the vacuum's level beside the polarisation's negative face, over that beside its positive one, in eV", "methods_and_checks": ["Single points, in VASP unless another code is named, on r²SCAN+rVV10 structures that the learned potential PET-MAD searched, at 0 K with static nuclei. One-shot HSE06 is HSE06's energy and levels on r²SCAN+rVV10's orbitals, without self-consistency. It hasn't been checked against measurements. A search with twice the effort, from another seed, found a lower form, by over 0.02 J/m², in 3 of 34 films with an ending or moved ions that keep their phase. The largest gain was 0.09 J/m², or 8% of their mean surface energy. The records give the forms so found, but a film with no such start may have missed as much. With hydrogen on the faces, the levels depend on which of several nearly tied arrangements is lowest. In 33 of our first 94 watered films with several forms, those within 0.1 eV of each other differed by over 0.5 eV in the vacuum's step, and by up to 1.9 eV, or 30% of an ionisation energy."], "members": [{"member": "AlN", "r²SCAN+rVV10": -4.65, "r²SCAN": -4.67, "PBEsol": -4.57, "LDA": -4.63}, {"member": "GaN", "r²SCAN+rVV10": -3.12, "r²SCAN": -3.14, "PBEsol": -3.15, "LDA": -3.23}], "agreement": {"margin": 0.05, "all methods": {"on_each_member's_sign": {"agree": 2, "disagree": 0}, "on_each_pair's_order": {"agree": 1, "disagree": 0}}, "r²SCAN against r²SCAN+rVV10": {"on_each_member's_sign": {"agree": 2, "disagree": 0}, "on_each_pair's_order": {"agree": 1, "disagree": 0}, "mean_difference": -0.02, "mean_absolute_difference_as_percent_of_the_mean_size": 0.5, "mean_absolute_difference_in_changes_between_members_as_percent_of_their_mean_size": 0.0}, "PBEsol against r²SCAN+rVV10": {"on_each_member's_sign": {"agree": 2, "disagree": 0}, "on_each_pair's_order": {"agree": 1, "disagree": 0}, "mean_difference": 0.025, "mean_absolute_difference_as_percent_of_the_mean_size": 1.4, "mean_absolute_difference_in_changes_between_members_as_percent_of_their_mean_size": 7.2}, "LDA against r²SCAN+rVV10": {"on_each_member's_sign": {"agree": 2, "disagree": 0}, "on_each_pair's_order": {"agree": 1, "disagree": 0}, "mean_difference": -0.045, "mean_absolute_difference_as_percent_of_the_mean_size": 1.7, "mean_absolute_difference_in_changes_between_members_as_percent_of_their_mean_size": 8.5}}}, {"quantity": "the polar shift in the film's middle, as a percentage of the crystal's", "methods_and_checks": ["Single points, in VASP unless another code is named, on r²SCAN+rVV10 structures that the learned potential PET-MAD searched, at 0 K with static nuclei. One-shot HSE06 is HSE06's energy and levels on r²SCAN+rVV10's orbitals, without self-consistency. It hasn't been checked against measurements. A search with twice the effort, from another seed, found a lower form, by over 0.02 J/m², in 3 of 34 films with an ending or moved ions that keep their phase. The largest gain was 0.09 J/m², or 8% of their mean surface energy. The records give the forms so found, but a film with no such start may have missed as much. With hydrogen on the faces, the levels depend on which of several nearly tied arrangements is lowest. In 33 of our first 94 watered films with several forms, those within 0.1 eV of each other differed by over 0.5 eV in the vacuum's step, and by up to 1.9 eV, or 30% of an ionisation energy."], "members": [{"member": "AlN", "r²SCAN+rVV10": 103.0}, {"member": "GaN", "r²SCAN+rVV10": 100.0}]}]}